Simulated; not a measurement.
{"formula": "TiRhSi", "space_group": "Pnma", "property": "shifts of the vibrations at Γ with pressure", "method": {"name": "harmonic modes at Γ, from force constants by perturbation theory in r²SCAN, in cells with 2% less and more volume, with the shape and atoms relaxed", "program": "The DFT code, with our own scripts for the modes and their slopes", "known_error": "In our only test on a metal, Sb, the slope was nearly twice the measured one, while in 14 insulators without moments, half of 62 measured slopes, all under 10 cm⁻¹ per GPa, were met within 0.4."}, "notes": ["A Grüneisen parameter is −d ln ν/d ln V, and a slope is that times the frequency over the bulk modulus, both at zero pressure and 0 K.", "In our tests, two codes' Grüneisen parameters differed by up to 0.15 for lines above 170 cm⁻¹, and mostly by up to 0.4 for those from 90 to 150, and none under 90 was compared. For a line near 90 cm⁻¹ that pressure softens fast, they were −5.9 and −4.4.", "In our tests on 20 non-magnetic metals in r²SCAN, 1.5 times the k-points along each axis changed the highest line's Grüneisen parameter by 3% or less in 18, and by 10 and 14% in the other two.", "The k-points can move a metal's low modes far: in our tests a denser mesh raised one by half in one metal, and made a large imaginary one real in another."], "caution": "Some of these results are doubtful; see the notes after them.", "structure": {"cell": {"a": 6.258, "b": 3.804, "c": 7.222}, "sites": [["Ti", "4c", 0.0238, 0.25, 0.1838], ["Rh", "4c", 0.1515, 0.25, 0.5648], ["Si", "4c", 0.269, 0.25, 0.8797]], "relaxed_in": "r²SCAN", "starting_structure": "a calculated one from the Materials Project"}, "values": {"highest_mode_slope_cm-1_per_GPa": 3.4, "highest_mode_gruneisen_parameter": 1.62, "least_gruneisen_parameter_of_modes_from_50_cm-1": 1.2, "modes": [{"frequency_cm-1": 113, "symmetry": "Ag", "allowed_in": "Raman", "gruneisen_parameter": 2.0, "slope_cm-1_per_GPa": 1.1, "kinetic_energy_and_motion": "Rh 64%, Ti 20%, Si 16%"}, {"frequency_cm-1": 116, "symmetry": "B2g", "allowed_in": "Raman", "gruneisen_parameter": 3.7, "slope_cm-1_per_GPa": 2.1, "kinetic_energy_and_motion": "Rh 71%, Ti 22%"}, {"frequency_cm-1": 119, "symmetry": "Au", "allowed_in": "neither Raman nor infrared", "gruneisen_parameter": 1.8, "slope_cm-1_per_GPa": 1.1, "kinetic_energy_and_motion": "Rh 88%"}, {"frequency_cm-1": 138, "symmetry": "B1u", "allowed_in": "infrared", "gruneisen_parameter": 1.2, "slope_cm-1_per_GPa": 0.8, "kinetic_energy_and_motion": "Rh 75%"}, {"frequency_cm-1": 152, "symmetry": "B1g", "allowed_in": "Raman", "gruneisen_parameter": 1.8, "slope_cm-1_per_GPa": 1.4, "kinetic_energy_and_motion": "Ti 45%, Rh 36%, Si 19%"}, {"frequency_cm-1": 167, "symmetry": "B3u", "allowed_in": "infrared", "gruneisen_parameter": 1.6, "slope_cm-1_per_GPa": 1.3, "kinetic_energy_and_motion": "Rh 63%, Ti 34%"}, {"frequency_cm-1": 169, "symmetry": "B3g", "allowed_in": "Raman", "gruneisen_parameter": 1.8, "slope_cm-1_per_GPa": 1.5, "kinetic_energy_and_motion": "Rh 87%"}, {"frequency_cm-1": 170, "symmetry": "Ag", "allowed_in": "Raman", "gruneisen_parameter": 1.54, "slope_cm-1_per_GPa": 1.3, "kinetic_energy_and_motion": "Rh 53%, Ti 32%"}, {"frequency_cm-1": 190, "symmetry": "B3u", "allowed_in": "infrared", "gruneisen_parameter": 2.03, "slope_cm-1_per_GPa": 1.9, "kinetic_energy_and_motion": "Rh 50%, Ti 38%"}, {"frequency_cm-1": 190, "symmetry": "B3g", "allowed_in": "Raman", "gruneisen_parameter": 2.56, "slope_cm-1_per_GPa": 2.4, "kinetic_energy_and_motion": "Ti 98%"}, {"frequency_cm-1": 190, "symmetry": "Au", "allowed_in": "neither Raman nor infrared", "gruneisen_parameter": 2.33, "slope_cm-1_per_GPa": 2.2, "kinetic_energy_and_motion": "Ti 98%"}, {"frequency_cm-1": 200, "symmetry": "B2g", "allowed_in": "Raman", "gruneisen_parameter": 1.84, "slope_cm-1_per_GPa": 1.8, "kinetic_energy_and_motion": "Rh 47%, Ti 37%, Si 16%"}, {"frequency_cm-1": 200, "symmetry": "B1g", "allowed_in": "Raman", "gruneisen_parameter": 1.82, "slope_cm-1_per_GPa": 1.8, "kinetic_energy_and_motion": "Rh 56%, Ti 44%"}, {"frequency_cm-1": 202, "symmetry": "B2u", "allowed_in": "infrared", "gruneisen_parameter": 2.22, "slope_cm-1_per_GPa": 2.2, "kinetic_energy_and_motion": "Ti 63%, Rh 36%"}, {"frequency_cm-1": 203, "symmetry": "Ag", "allowed_in": "Raman", "gruneisen_parameter": 1.58, "slope_cm-1_per_GPa": 1.6, "kinetic_energy_and_motion": "Rh 52%, Ti 42%"}, {"frequency_cm-1": 204, "symmetry": "B2g", "allowed_in": "Raman", "gruneisen_parameter": 2.08, "slope_cm-1_per_GPa": 2.1, "kinetic_energy_and_motion": "Ti 53%, Rh 45%"}, {"frequency_cm-1": 213, "symmetry": "Ag", "allowed_in": "Raman", "gruneisen_parameter": 1.98, "slope_cm-1_per_GPa": 2.1, "kinetic_energy_and_motion": "Ti 83%, Rh 16%"}, {"frequency_cm-1": 214, "symmetry": "B1u", "allowed_in": "infrared", "gruneisen_parameter": 1.98, "slope_cm-1_per_GPa": 2.1, "kinetic_energy_and_motion": "Ti 52%, Rh 42%"}, {"frequency_cm-1": 214, "symmetry": "B3u", "allowed_in": "infrared", "gruneisen_parameter": 1.94, "slope_cm-1_per_GPa": 2.1, "kinetic_energy_and_motion": "Ti 76%, Rh 22%"}, {"frequency_cm-1": 239, "symmetry": "B2g", "allowed_in": "Raman", "gruneisen_parameter": 2.1, "slope_cm-1_per_GPa": 2.5, "kinetic_energy_and_motion": "Ti 73%, Rh 26%"}, {"frequency_cm-1": 253, "symmetry": "B1u", "allowed_in": "infrared", "gruneisen_parameter": 2.08, "slope_cm-1_per_GPa": 2.6, "kinetic_energy_and_motion": "Ti 89%"}, {"frequency_cm-1": 315, "symmetry": "B1u", "allowed_in": "infrared", "gruneisen_parameter": 1.69, "slope_cm-1_per_GPa": 2.7, "kinetic_energy_and_motion": "Si 81%, Ti 17%"}, {"frequency_cm-1": 334, "symmetry": "B2g", "allowed_in": "Raman", "gruneisen_parameter": 1.49, "slope_cm-1_per_GPa": 2.5, "kinetic_energy_and_motion": "Si 84%; stretches Rh–Si"}, {"frequency_cm-1": 339, "symmetry": "B3u", "allowed_in": "infrared", "gruneisen_parameter": 1.68, "slope_cm-1_per_GPa": 2.8, "kinetic_energy_and_motion": "Si 74%, Ti 25%"}, {"frequency_cm-1": 352, "symmetry": "Ag", "allowed_in": "Raman", "gruneisen_parameter": 1.65, "slope_cm-1_per_GPa": 2.9, "kinetic_energy_and_motion": "Si 76%, Ti 21%"}, {"frequency_cm-1": 380, "symmetry": "Au", "allowed_in": "neither Raman nor infrared", "gruneisen_parameter": 1.65, "slope_cm-1_per_GPa": 3.1, "kinetic_energy_and_motion": "Si 90%; stretches Rh–Si"}, {"frequency_cm-1": 382, "symmetry": "B1u", "allowed_in": "infrared", "gruneisen_parameter": 1.9, "slope_cm-1_per_GPa": 3.6, "kinetic_energy_and_motion": "Si 85%; stretches Rh–Si"}, {"frequency_cm-1": 383, "symmetry": "B3g", "allowed_in": "Raman", "gruneisen_parameter": 1.66, "slope_cm-1_per_GPa": 3.2, "kinetic_energy_and_motion": "Si 88%; stretches Rh–Si"}, {"frequency_cm-1": 390, "symmetry": "B3u", "allowed_in": "infrared", "gruneisen_parameter": 1.76, "slope_cm-1_per_GPa": 3.4, "kinetic_energy_and_motion": "Si 93%; stretches Rh–Si"}, {"frequency_cm-1": 396, "symmetry": "Ag", "allowed_in": "Raman", "gruneisen_parameter": 1.78, "slope_cm-1_per_GPa": 3.5, "kinetic_energy_and_motion": "Si 87%; stretches Rh–Si"}, {"frequency_cm-1": 397, "symmetry": "B2u", "allowed_in": "infrared", "gruneisen_parameter": 1.66, "slope_cm-1_per_GPa": 3.3, "kinetic_energy_and_motion": "Si 83%; stretches Rh–Si"}, {"frequency_cm-1": 409, "symmetry": "B1g", "allowed_in": "Raman", "gruneisen_parameter": 1.73, "slope_cm-1_per_GPa": 3.5, "kinetic_energy_and_motion": "Si 81%; stretches Rh–Si"}, {"frequency_cm-1": 416, "symmetry": "B2g", "allowed_in": "Raman", "gruneisen_parameter": 1.62, "slope_cm-1_per_GPa": 3.4, "kinetic_energy_and_motion": "Si 90%; stretches Rh–Si"}], "bulk_modulus_GPa": 201, "percent_change_of_axes_for_1_percent_of_volume": {"a": 0.4, "b": 0.33, "c": 0.27}}, "ground_state": {"method": "r²SCAN", "program": "dft", "energy_above_hull_meV_per_atom": 0, "magnetic_order": "none"}, "notes_on_the_results": {"notes": ["If it's really a metal, free electrons largely hide the infrared lines.", "A separate calculation of its harmonic spectrum, by frozen waves, found no imaginary mode at its own wavevectors.", "The remaining notes are on the crystal's structure and ground state.", "Learned potentials relaxed some other structures of this formula and put them higher, and DFT didn't calculate them, so one may still be lower."]}, "run_times": {"this_property": ["r²SCAN relaxation in a fixed cell, 6 runs (12 atoms, 540 k-points): from 15 s (3 steps) to 28 s (5 steps) on 16 vCPUs (AMD EPYC), summing to 2.0 min.", "r²SCAN DFPT Γ-point phonons with their ground state, 3 runs (12 atoms, 540 k-points): 18 to 21 min each on 16 vCPUs (AMD EPYC), summing to 59 min.", "Together these used 16 vCPU-hours."]}}